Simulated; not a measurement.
{"formula": "Sr2Pd4AuSn3", "space_group": "P-4m2", "property": "Mössbauer parameters", "of": {"nucleus": "119Sn"}, "method": {"name": "r²SCAN", "program": "dft", "known_error": "In our tests its isomer shifts missed 27 measured ones by 0.12 mm/s on average, and its splittings were typically a quarter off, and too large for tin(II)."}, "notes": ["The parameters are for atoms at rest. Velocities are for the γ ray of 23.87 keV. The splitting has the sign of eQVzz, for the excited level's tabulated quadrupole moment Q of −132 mb (Stone, IAEA, INDC(NDS)-0833, 2021). A site's number counts its element's sites in the structure's order.", "The isomer shift is against CaSnO₃ or SnO₂, from the density at the nucleus by a straight line that is fitted to the measured shifts of 27 sites. How well it ranks similar crystals hasn't been tested.", "Spin–orbit coupling is left out, which can move the gradients at and beside Au and Sn. In our tests it moved some heavy elements' by next to nothing, and Bi's in Bi₂Se₃ by over half."], "structure": {"cell": {"a": 4.568, "c": 10.926}, "sites": [["Sr", "2g", 0, 0.5, 0.2565], ["Pd", "1a", 0, 0, 0], ["Pd", "1b", 0.5, 0.5, 0], ["Pd", "2g", 0, 0.5, 0.6367], ["Au", "1c", 0.5, 0.5, 0.5], ["Sn", "1d", 0, 0, 0.5], ["Sn", "2g", 0, 0.5, 0.8765]], "relaxed_in": "r²SCAN", "starting_structure": "a calculated one from the Alexandria database"}, "values": {"sites": {"Sn1": {"isomer_shift_mm_per_s": 2.0, "quadrupole_splitting_mm_per_s": 1.19, "Vzz_1e21_V_per_m2": -14.4, "asymmetry": 0, "Vzz_axis": "along c"}, "Sn2": {"isomer_shift_mm_per_s": 1.81, "quadrupole_splitting_mm_per_s": 0.21, "Vzz_1e21_V_per_m2": -2.47, "asymmetry": 0.23, "Vzz_axis": "along c (towards a neighbouring Pd)"}}, "mean_isomer_shift_mm_per_s": 1.87}, "ground_state": {"method": "r²SCAN", "program": "dft", "energy_above_hull_meV_per_atom": 34, "magnetic_order": "none"}, "notes_on_the_results": {"notes": ["At Sn2, a coarser mesh of k-points changes the quadrupole splitting by 0.02 mm/s.", "By Löwdin's projections, Sn1's valence shell holds 1.43 s and 2.81 p electrons, of which the p orbital along the axis of Vzz holds 1.02 electrons, and the two across it 0.89 each on average; Sn2's valence shell holds 1.36 s and 2.82 p electrons, of which the p orbital along the axis of Vzz holds 0.93 electrons, and the two across it 0.94 each on average. These counts move charge from anions to cations, so they compare only between sites with like neighbours, and to about 0.03 electron. In our tests an imbalance of under 0.2 electron followed the gradient poorly. In a few test crystals an s electron was worth about +3.6 mm/s of shift, and a p electron −0.4."]}, "run_times": {"this_property": ["r²SCAN single point with electric field gradients (10 atoms, 1,690 k-points): 31 s on 16 vCPUs (AMD EPYC).", "r²SCAN single point with electric field gradients (10 atoms, 784 k-points): 51 s on 4 vCPUs (AMD EPYC).", "r²SCAN single point (10 atoms, 384 k-points): 47 s on 4 vCPUs (AMD EPYC).", "Together these used 15 vCPU-minutes."]}}